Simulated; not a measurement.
{"formula": "TmPdGa", "space_group": "Pnma", "property": "optical response and colour of a metal", "method": {"name": "r²SCAN", "program": "our DFT code", "known_error": "In our tests on 21 metals, its reflectance near 633 nm missed the measured one by 4 percentage points in the median, but by 19 to 28 in copper, TiN and AuAl₂, and in an earlier test by 38 in VN."}, "notes": ["The spectrum is that of independent particles, without local fields or spin–orbit coupling. The free electrons' damping isn't calculated, but taken as 0.1 eV. The transitions between bands are smeared by 0.1 eV, and their lifetimes, which would smooth peaks and dips, are left out.", "A reflectance is a flat surface's at normal incidence, and the colour is that of its mirror reflection in daylight. They and ε are means over polarisations. The film is free-standing and has that mean ε, and the sunlight is AM1.5G. The sphere is far smaller than the wavelength, and a value for a range is a mean over photon energy.", "The 4f electrons of Tm are held in the core, so every transition from or to them is missing.", "The lowest plasmon is taken as the first energy at which ε₁ rises through zero with an ε₂ under 2, or under 5 if that zero is sharp. The strongest peak of energy loss can lie far higher. Over 8 eV ε₁ often grazes zero, so the plasmon can be many eV wide, and another zero could have counted. Its energy hasn't been tested against measurement.", "The remaining notes are on the crystal's structure and ground state.", "Tm is calculated as trivalent, with its 4f electrons held in the core, so their moment and levels are left out. Its PAW file is pslibrary's, regenerated with an added f projector that was set by agreement with VASP."], "caution": "The crystal's structure or ground state is in some doubt; see the notes after the results.", "structure": {"cell": {"a": 6.791, "b": 4.407, "c": 7.551}, "sites": [["Tm", "4c", 0.0151, 0.25, 0.2013], ["Pd", "4c", 0.2797, 0.25, 0.9051], ["Ga", "4c", 0.1799, 0.25, 0.5768]], "relaxed_in": "r²SCAN", "starting_structure": "a calculated one from the Materials Project"}, "values": {"unscreened_plasma_energy_of_free_electrons_eV": 4.24, "least_unscreened_plasma_energy_over_polarisations_eV": 3.34, "polarisation_of_plasmon_and_onset": "along a", "lowest_plasmon_eV": 13.95, "interband_onset_eV": null, "reflectance_percent": {"450 nm": 42, "550 nm": 55, "633 nm": 62, "650 nm": 61}, "permittivity_at_633_nm": {"ε1": -6.3, "ε2": 15}, "interband_ε2": {"0.5 eV": 76, "0.75 eV": 60, "1 eV": 34, "1.25 eV": 24, "1.5 eV": 20, "2 eV": 14, "3 eV": 9.0, "5 eV": 7.4}, "plasmonic_quality_−ε1/ε2_at_633_nm": 0.42, "colour_CIELAB": {"L*": 79, "a*": 2, "b*": 13, "C*": 13}, "sunlight_absorbed_by_an_opaque_piece_percent": 38, "daylight_through_a_10_nm_film_percent": 35, "width_of_hyperbolic_range_eV": 0.0, "absorption_of_a_small_sphere_in_water_um2_per_um3": {"400 to 700 nm": 24, "700 to 1350 nm": 5.5}, "mean_interband_ε2_from_800_to_2500_nm": 40}, "ground_state": {"method": "r²SCAN", "program": "our DFT code", "energy_above_hull_meV_per_atom": 0, "magnetic_order_without_4f_moments": "none"}, "notes_on_the_results": {"notes": ["The free electrons' plasma energy is 4.24 eV (4.7 along a, 4.5 along b and 3.3 along c). The plasmon is given for light polarised along a, where the crystal conducts best. That polarisation's ε₁ first rises through zero at 3.29 eV, but with an ε₂ of 8.1 that is too damped to count as a plasmon. The lowest zero that is sharp, or has little loss, is the plasmon at 13.95 eV.", "For light polarised along a, the ε₂ of the transitions between bands is already over 1 at 0.3 eV, the lowest energy that is looked at, so no onset is given. A clear window, in which it stays under 1 just above the plasmon, is looked for only where the plasmon lies under 5 eV.", "At 633 nm, depending on the polarisation, it reflects 65% along a, 65% along b and 56% along c, a contrast of 10 points by the unrounded values.", "The absorption of a small sphere of it in water has no strong, clear peak between 0.5 and 5 eV, but rises to 62 μm² per μm³ by 5 eV. The sphere's plasmon needs ε₁ near −3.5 and a small ε₂.", "From 2.60 eV to 4.87 eV, ε₁ is negative for one polarisation and positive for another, and that is the widest of several such stretches. But to count as hyperbolic it has to be larger in size than ε₂ in both, and no such range is 0.05 eV wide. Within that stretch it comes nearest at 2.88 eV, where ε is −1.1 + 8.7i along a, 2.2 + 7.4i along b and −3.6 + 12i along c.", "The remaining notes are on the crystal's structure and ground state.", "Learned potentials relaxed some other structures of this formula and put them higher, and DFT didn't calculate them, so one may still be lower."]}, "run_times": {"this_property": ["Our DFT code, r²SCAN single point with independent-particle optics (12 atoms, 280 k-points, 106 empty bands): 68 min on 4 vCPUs (AMD EPYC)."]}}